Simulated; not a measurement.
{"formula": "InAl3As4", "space_group": "P-43m", "property": "a dopant's or impurity's charge states, levels and formation energy", "of": {"defect": "Ni on Al's site"}, "series": ["Guests on Al's site in InAl3As4 (P-43m)", "Ni on Al's site in different crystals"], "results": {"r²SCAN": {"method": {"name": "r²SCAN supercell at one k-point, searched from several starting structures in PBEsol, corrected for its size, and set against HSE06's band edges", "program": "VASP 6.6.1 for the supercells and the alignment of the band edges, and our DFT code for the host's permittivities, gap in HSE06 and competing phases, with our own scripts for the search, the relaxations and the size correction", "known_error": "As it's run here, against 45 measured levels of 3d metals on a site (19 in Si or Ge), this method was 0.21 eV off on average, or 17% of the gap (101% at worst), and mostly too high, where guessing mid-gap is 24% off. Any that it didn't find in the gap (8) count as at its edge. That missed our pass mark, since it often mistook the change from one guest to another. As it's run here, 30 levels of 3d metals were 0.19 eV from measured ones on average, or 22% of their mean depth, and mostly too high. Any that it didn't find in the gap (1) count as at its edge. The tests of the method as it's run here weren't blind: the calculation, and our rules for which values count, were refined after results on those cases had been seen, though nothing was fitted to them. With earlier builds and no larger supercell, a blind test passed our mark on 28 levels of Ti to Cu, nearly all in tetrahedral semiconductors, whose depths were 0.18 eV from measured ones on average (21% of the mean depth), though both in gaps of over 3.5 eV were 0.8 eV too high. Formation energies were checked only for 8 interstitial 3d metals in Si, and were 0.43 eV (16%) from measured ones on average, and mostly too low.", "formation_energies": "They are VASP's, all lowered by 0.01 eV, which is our DFT code's difference from it on single points at a charge of −1, each with its own elements. That is because VASP's PAW files here are lighter."}, "values": {"host_band_gap_in_HSE06_eV": 2.15, "stable_charges": [1, 0, -1, -2], "transition_levels": [{"charges": "+1/0", "above_valence_band_eV": 0.01, "below_conduction_band_eV": 2.14}, {"charges": "0/-1", "above_valence_band_eV": 0.64, "below_conduction_band_eV": 1.51}, {"charges": "-1/-2", "above_valence_band_eV": 1.8, "below_conduction_band_eV": 0.35}], "formation_energy_with_fermi_level_at_valence_band_top_eV": {"+1": 1.75, "0": 1.76, "-1": 2.4, "-2": 4.2, "-3": 6.75}, "formation_energy_with_fermi_level_in_mid_gap_eV": 1.32, "growth_for_these_energies": {"favours_the_defect": "most", "chemical_potentials_from_elements_at_0_K_eV": {"Ni": -0.36, "Al": -1.02}, "in_equilibrium_with": ["the phases into which the crystal would decompose, in its place", "solid NiAs₂ from the Materials Project", "solid Ni₁₁As₈ from the Materials Project", "solid AlAs from the Materials Project"]}, "unpaired_electrons": {"+1": null, "0": 3, "-1": 2, "-2": 1}}, "bader_charges": {"method": "Bader's partition of r²SCAN's density in our DFT code, on VASP's structures and spins, in units of e. They are usually much smaller than formal charges.", "by_the_cell's_charge": {"+1": {"guest": 0.33, "atom_that_it_replaces": 2.09, "nearest_neighbours": [{"element": "As", "count": 4, "mean_charge": -1.23, "in_the_perfect_crystal": -1.78}]}, "0": {"guest": 0.41, "atom_that_it_replaces": 2.09, "nearest_neighbours": [{"element": "As", "count": 4, "mean_charge": -1.35, "in_the_perfect_crystal": -1.78}]}, "−1": {"guest": 0.42, "atom_that_it_replaces": 2.09, "nearest_neighbours": [{"element": "As", "count": 4, "mean_charge": -1.45, "in_the_perfect_crystal": -1.78}]}, "−2": {"guest": 0.23, "atom_that_it_replaces": 2.09, "nearest_neighbours": [{"element": "As", "count": 4, "mean_charge": -1.49, "in_the_perfect_crystal": -1.78}]}}}, "second_code": {"method": "Our DFT code repeated the stable states in r²SCAN as single points on VASP's structures and spins, with its own PAW files and its own energies of the elements. It then searched each for a lower electronic state, with the spin free and the atoms held. The structures, the band edges, any change in a larger supercell and any hydrogen-like estimate are taken from the first calculation, so those aren't checked.", "levels_above_valence_band": {"(+1/0)": {"VASP_eV": 0.01, "dft_eV": 0.0, "difference_as_percent_of_the_gap": -0.6}, "(0/−1)": {"VASP_eV": 0.64, "dft_eV": 0.63, "difference_as_percent_of_the_gap": -0.5}, "(−1/−2)": {"VASP_eV": 1.8, "dft_eV": 1.82, "difference_as_percent_of_the_gap": 0.7}}, "formation_energy_from_the_elements_in_mid_gap": {"VASP_eV": 1.99, "dft_eV": 1.98, "difference_as_percent": -0.7}, "search_by_charge": {"+1": "It found no state more than 0.05 eV lower.", "0": "It found no state more than 0.05 eV lower.", "−1": "It found no state more than 0.05 eV lower.", "−2": "It found no state more than 0.05 eV lower."}}}, "HSE06": {"method": {"name": "HSE06 supercell at one k-point, with the atoms relaxed from where r²SCAN left them after a search in PBEsol, and also from where the other hybrid did, and corrected for its size", "program": "Our DFT code, after the semilocal runs in VASP 6.6.1, with our own scripts for the search, the relaxations and the size correction", "known_error": "As it's run here, against 45 measured levels of 3d metals on a site (19 in Si or Ge), this method was 0.18 eV off on average, or 16% of the gap (101% at worst), where guessing mid-gap is 24% off. Any that it didn't find in the gap (7) count as at its edge. That missed our pass mark, since it often mistook the change from one guest to another. As it's run here, 30 levels of 3d metals were 0.18 eV from measured ones on average, or 21% of their mean depth. Any that it didn't find in the gap (5) count as at its edge. The tests of the method as it's run here weren't blind: the calculation, and our rules for which values count, were refined after results on those cases had been seen, though nothing was fitted to them."}, "values": {"host_band_gap_eV": 2.15, "stable_charges": [0, -1, -2], "transition_levels": [{"charges": "0/-1", "above_valence_band_eV": 0.24, "below_conduction_band_eV": 1.91}, {"charges": "-1/-2", "above_valence_band_eV": 1.76, "below_conduction_band_eV": 0.39}], "capture_of_a_carrier": {"charge_before": -2, "captures": "hole", "zero_phonon_line_eV": 1.76, "relaxation_energy_eV": 0.17, "mean_phonon_energy_meV": 23, "huang_rhys_factor": 7.4, "classical_barrier_to_nonradiative_capture_eV": 3.65, "emission_peak_if_radiative_eV": 1.59, "emission_width_at_300_K_eV": 0.23}}}, "DD-RSH-CAM": {"method": {"name": "DD-RSH-CAM supercell at one k-point, with the atoms relaxed from where r²SCAN left them after a search in PBEsol, and also from where the other hybrid did, and corrected for its size", "program": "Our DFT code, after the semilocal runs in VASP 6.6.1, with our own scripts for the search, the relaxations and the size correction", "known_error": "As it's run here, against 42 measured levels of 3d metals on a site (19 in Si or Ge), this method was 0.23 eV off on average, or 19% of the gap (89% at worst), where guessing mid-gap is 24% off. Any that it didn't find in the gap (7) count as at its edge. That missed our pass mark, since it often mistook the change from one guest to another. It gave no value for 3 more. As it's run here, 27 levels of 3d metals were 0.44 eV from measured ones on average, or 51% of their mean depth. We count that as a miss. Any that it didn't find in the gap (7) count as at its edge. It gave no value for 3 more, which may be the harder ones. The tests of the method as it's run here weren't blind: the calculation, and our rules for which values count, were refined after results on those cases had been seen, though nothing was fitted to them."}, "values": {"host_band_gap_eV": 2.26, "stable_charges": [0, -1], "transition_levels": [{"charges": "0/-1", "above_valence_band_eV": 0.12, "below_conduction_band_eV": 2.14}]}}}, "formation_energy_from_the_elements_in_mid_gap": {"about": "The guest comes from its element at 0 K, and any atom that it replaces returns to its own, so no compound limits their chemical potentials. The Fermi level is in the middle of HSE06's gap, and each method has its own lowest charge there. The elements have r²SCAN's structures and magnetic orders in each method, but for weak moments and moves worth under 0.05 eV, and any change that r²SCAN found in a larger supercell is added in each. Unless it's noted otherwise, the r²SCAN and rev-vdW-DF2 values are VASP's, shifted by our DFT code's difference from it on single points in r²SCAN. The HSE06 value comes from the same code and supercells as its levels, with no dispersion forces. The rev-vdW-DF2 value comes from single points in VASP on r²SCAN's structures and spins, at each charge within 0.5 eV of the lowest in r²SCAN. HSE06's and rev-vdW-DF2's formation energies haven't been checked against measurements. HSE06's value rests on elemental Ni, and a hybrid is poorly suited to a magnetic metal.", "r²SCAN": {"program": "VASP, shifted towards our DFT code", "charge": -1, "energy_eV": 1.98}, "HSE06": {"program": "our DFT code", "charge": -1, "energy_eV": 1.42, "by_charge_with_fermi_level_at_valence_band_top_eV": {"0": 2.25, "−1": 2.49, "−2": 4.25}}, "rev-vdW-DF2": {"program": "VASP, shifted towards our DFT code", "charge": -1, "energy_eV": 2.05}, "agreement": {"on_the_sign": "they agree", "spread_eV": 0.63, "spread_as_percent_of_the_mean_size": 35}}, "explaining_quantities": {"about": "These are for the first supercell, and the charges that came out stable, except those whose energy is only an estimate. Each functional relaxes from the last one's structure, and stops once it's predicted to gain under 8 meV more (16 in r²SCAN, after its first step), so distances may be a few hundredths of an Å off its own minimum, or still the last one's. One k-point can split bonds that should be equal, by as much as 6% for a soft centre in a narrow gap, and so a splitting of that size doesn't show a real distortion. A guest's move off its site may be false too. Orbitals are Kohn–Sham ones at the supercell's one k-point, which misses the band edges, and count from that functional's own valence-band top with no correction for the cell's charge, so they aren't transition levels. The nearest atoms needn't all be bonded.", "host_band_edges_on_r²SCAN's_structure_with_the_mean_potentials_aligned": {"r²SCAN": {"valence_band_top_eV": 0.0, "conduction_band_bottom_eV": 1.87}, "HSE06": {"valence_band_top_eV": -0.21, "conduction_band_bottom_eV": 1.94}}, "host_static_permittivity_in_r²SCAN_principal_values": [11.2, 11.2, 11.2], "r²SCAN": {"moments_and_shares": "within VASP's atomic spheres", "nearest_atoms_of_the_replaced_atom_Å": {"As": [2.47, 2.47, 2.47, 2.47]}, "by_charge": {"+1": {"is_settled": false, "nearest_atoms_Å": {"As": [2.35, 2.35, 2.35, 2.35]}, "guest_off_its_site_Å": 0.0, "largest_move_of_a_host_atom_Å": 0.16, "the_cell's_moment_μB": 2, "moment_on_the_guest_μB": 0.93, "highest_filled_orbital": {"eV": -0.17, "percent_on_the_guest": 22}, "lowest_empty_orbital": {"eV": 0.04, "percent_on_the_guest": 31}}, "0": {"nearest_atoms_Å": {"As": [2.37, 2.37, 2.37, 2.38]}, "guest_off_its_site_Å": 0.01, "largest_move_of_a_host_atom_Å": 0.1, "the_cell's_moment_μB": 3, "moment_on_the_guest_μB": 1.33, "highest_filled_orbital": {"eV": -0.14, "percent_on_the_guest": 22}, "lowest_empty_orbital": {"eV": 0.39, "percent_on_the_guest": 64}}, "-1": {"nearest_atoms_Å": {"As": [2.37, 2.38, 2.4, 2.4]}, "guest_off_its_site_Å": 0.12, "largest_move_of_a_host_atom_Å": 0.15, "the_cell's_moment_μB": 2, "moment_on_the_guest_μB": 1.23, "highest_filled_orbital": {"eV": 0.21, "percent_on_the_guest": 54}, "lowest_empty_orbital": {"eV": 1.18, "percent_on_the_guest": 76}}, "-2": {"nearest_atoms_Å": {"As": [2.35, 2.35, 2.36, 2.36]}, "guest_off_its_site_Å": 0.01, "largest_move_of_a_host_atom_Å": 0.14, "the_cell's_moment_μB": 1, "moment_on_the_guest_μB": 0.77, "highest_filled_orbital": {"eV": 1.18, "percent_on_the_guest": 74}, "lowest_empty_orbital": {"eV": 1.87, "percent_on_the_guest": 79}}}}, "HSE06": {"moments_and_shares": "Hirshfeld's and Voronoi's, in our DFT code", "nearest_atoms_of_the_replaced_atom_Å": {"As": [2.47, 2.47, 2.47, 2.47]}, "by_charge": {"0": {"nearest_atoms_Å": {"As": [2.4, 2.4, 2.4, 2.4]}, "guest_off_its_site_Å": 0.01, "largest_move_of_a_host_atom_Å": 0.09, "the_cell's_moment_μB": 3, "moment_on_the_guest_μB": 1.56, "highest_filled_orbital": {"eV": -0.31, "percent_on_the_guest": 7}, "lowest_empty_orbital": {"eV": 0.92, "percent_on_the_guest": 37}}, "-1": {"nearest_atoms_Å": {"As": [2.41, 2.41, 2.44, 2.44]}, "guest_off_its_site_Å": 0.13, "largest_move_of_a_host_atom_Å": 0.12, "the_cell's_moment_μB": 2, "moment_on_the_guest_μB": 1.51, "highest_filled_orbital": {"eV": -0.12, "percent_on_the_guest": 10}, "lowest_empty_orbital": {"eV": 2.02, "percent_on_the_guest": 60}}, "-2": {"nearest_atoms_Å": {"As": [2.39, 2.39, 2.39, 2.4]}, "guest_off_its_site_Å": 0.0, "largest_move_of_a_host_atom_Å": 0.1, "the_cell's_moment_μB": 1, "moment_on_the_guest_μB": 0.91, "highest_filled_orbital": {"eV": 0.73, "percent_on_the_guest": 43}, "lowest_empty_orbital": {"eV": 2.66, "percent_on_the_guest": 1}}}}, "DD-RSH-CAM": {"moments_and_shares": "Hirshfeld's and Voronoi's, in our DFT code", "nearest_atoms_of_the_replaced_atom_Å": {"As": [2.47, 2.47, 2.47, 2.47]}, "by_charge": {"0": {"nearest_atoms_Å": {"As": [2.47, 2.47, 2.55, 2.55]}, "guest_off_its_site_Å": 0.01, "largest_move_of_a_host_atom_Å": 0.1, "the_cell's_moment_μB": 3, "moment_on_the_guest_μB": 1.95, "highest_filled_orbital": {"eV": -0.32, "percent_on_the_guest": 6}, "lowest_empty_orbital": {"eV": 0.33, "percent_on_the_guest": 8}}, "-1": {"nearest_atoms_Å": {"As": [2.48, 2.48, 2.5, 2.51]}, "guest_off_its_site_Å": 0.11, "largest_move_of_a_host_atom_Å": 0.09, "the_cell's_moment_μB": 2, "moment_on_the_guest_μB": 1.87, "highest_filled_orbital": {"eV": -0.25, "percent_on_the_guest": 5}, "lowest_empty_orbital": {"eV": 2.69, "percent_on_the_guest": 3}}}}}, "structure": {"host": {"relaxed_in": "r²SCAN", "relaxed_by": "our DFT code", "cell": {"a": 5.781}, "sites": [["In", "1a", 0, 0, 0], ["Al", "3c", 0, 0.5, 0.5], ["As", "4e", 0.2605, 0.2605, 0.2605]], "starting_structure": "an ordered model of a disordered alloy, made by putting other elements into a structure from the Materials Project or the Crystallography Open Database and relaxing it with the learned potential PET-OMat"}, "defect_in_r²SCAN": {"supercell_vectors_Å": [[-5.781, -5.781, 5.781], [-5.781, 5.781, 5.781], [-5.781, 0.0, -11.561]], "the_16_nearest_atoms_from_the_guest_by_charge_Å": {"+1, not settled": [["As", 1.49, 1.25, 1.31], ["As", 1.49, -1.24, -1.33], ["As", -1.49, 1.25, -1.31], ["As", -1.49, -1.24, 1.33], ["In", 0.03, -2.82, 2.83], ["In", -0.03, -2.82, -2.85], ["In", 0.01, 2.82, 2.85], ["In", 0.0, 2.82, -2.86], ["Al", -2.89, -2.83, -0.03], ["Al", 2.89, -2.83, 0.02], ["Al", -2.89, 2.85, 0.04], ["Al", 2.89, 2.85, -0.04], ["Al", -2.92, -0.03, -2.91], ["Al", 2.92, -0.03, 2.91], ["Al", -2.92, 0.03, 2.92], ["Al", 2.93, 0.02, -2.92]], "0": [["As", 1.47, 1.32, 1.31], ["As", 1.46, -1.32, -1.33], ["As", -1.46, 1.33, -1.32], ["As", -1.46, -1.32, 1.32], ["In", 0.01, 2.86, 2.85], ["In", 0.01, -2.86, 2.85], ["In", 0.0, 2.86, -2.87], ["In", 0.0, -2.86, -2.87], ["Al", -2.88, -2.87, 0.0], ["Al", 2.89, 0.0, 2.87], ["Al", -2.88, 0.0, 2.87], ["Al", 2.88, -2.87, -0.01], ["Al", -2.88, 0.0, -2.87], ["Al", -2.88, 2.88, 0.01], ["Al", 2.88, 2.88, -0.02], ["Al", 2.88, 0.0, -2.88]], "-1": [["As", 1.54, -1.2, -1.35], ["As", -1.53, -1.18, 1.38], ["As", -1.46, 1.43, -1.26], ["As", 1.44, 1.42, 1.3], ["In", 0.02, -2.72, -2.81], ["In", -0.02, -2.72, 2.85], ["Al", -2.9, -2.74, 0.06], ["Al", 2.91, -2.75, -0.02], ["Al", -2.87, 0.14, -2.82], ["Al", 2.87, 0.14, 2.86], ["In", -0.03, 2.95, -2.81], ["In", 0.04, 2.95, 2.85], ["Al", 2.93, 0.11, -2.88], ["Al", 2.87, 2.97, 0.03], ["Al", -2.93, 0.11, 2.92], ["Al", -2.88, 2.98, 0.02]], "-2": [["As", 1.46, -1.28, -1.33], ["As", -1.46, -1.27, 1.33], ["As", 1.47, 1.27, 1.34], ["As", -1.47, 1.27, -1.33], ["In", -0.04, 2.81, -2.84], ["In", 0.05, 2.81, 2.84], ["Al", 2.85, 2.82, 0.04], ["Al", -2.85, 2.82, -0.03], ["In", -0.06, -2.83, 2.84], ["In", 0.07, -2.83, -2.85], ["Al", 2.86, -2.83, -0.05], ["Al", -2.86, -2.83, 0.05], ["Al", -2.88, 0.05, -2.89], ["Al", 2.88, 0.04, 2.89], ["Al", 2.9, -0.06, -2.88], ["Al", -2.89, -0.06, 2.88]]}}}, "notes": {"on all the methods": ["Charges from +3 to −3 were calculated, in a supercell of 48 atoms whose images lie 10.0 Å apart. There, at one mean-value k-point, away from Γ, VASP relaxed 57 defect structures with PBEsol, and then, with r²SCAN, the best at each charge that the defect held. A relaxation stops, often at its first step in the second functional, once it is predicted to gain under 4 meV more in the first or 8 meV in the second (16 after its first step), and that gain is counted. One that runs out of steps may have up to 50 meV left. The size correction (after Kumagai and Oba) uses a static permittivity of 11.2. Of the structures in PBEsol, 24 began from random distortions, at charges of +2, +1, 0, −1, −2 and −3. Where PBEsol left other forms near the best there, the lowest few were relaxed in r²SCAN too. That stage found no clearly lower state that is counted.", "With r²SCAN, VASP also ran the states that are stable or nearly so in a larger supercell, of 96 atoms whose images lie 14.2 Å apart, but at a charge of +1, a carrier that was held in the first cell didn't stay localised there by our test, which can be too strict. So they all keep the first cell's energies, of which that state's is less sure than usual.", "Only the nearest neighbours are listed, so longer bonds may be left out.", "Every value leaves out spin–orbit coupling, which in r²SCAN narrows the host's gap by 0.10 eV (5%).", "The host was relaxed with its symmetry kept. On a coarser k-mesh that both codes took, VASP's gap with the supercell's PAW files differs from our DFT code's in HSE06 by +0.001 eV (+0.0%), and in DD-RSH-CAM by +0.015 eV (+0.7%).", "DD-RSH-CAM's share of exact exchange comes from the electronic permittivity in r²SCAN, and wasn't made self-consistent. Fitted to the screening in the random-phase approximation on r²SCAN's bands, its inverse range is 1.19 Å⁻¹.", "The search can still miss a lower structure. In 91 settled defects of a random sample, twelve further random starting structures at each charge that they held lowered the least energy at some Fermi level by over 0.1 eV in 11, in r²SCAN's first supercell. The median of those falls was 0.4 eV (17% of the gap), and the largest 1.9 eV. Counting unstable charges too, 27 of 424 states fell by over 0.1 eV. This record's values include no such further random structures.", "To scale any error here, 0.1 eV is 4.6% of this crystal's gap in HSE06. The tests and other runs of ours that the methods' notes cite mostly used earlier builds of the programs."], "on r²SCAN": ["Aligned by the mean electrostatic potential, HSE06's valence-band top lies 0.21 eV below r²SCAN's, and its conduction-band bottom 0.07 eV above r²SCAN's, whose gap is 1.87 eV with the supercell's settings. Unless it is said below, a deep level stays put while those edges move, so its depth changes by that edge's shift.", "At a charge of −1, with two unpaired electrons and 78% of the atoms' spin on one Ni, it has 4 As at 2.37 to 2.40 Å, where Al had 4 As at 2.47 Å. At a charge of −2, with one unpaired electron and 87% of the atoms' spin on one Ni, it has 4 As at 2.35 Å, where Al had 4 As at 2.47 Å. At a charge of 0, with three unpaired electrons and 63% of the atoms' spin on one Ni, it has 4 As at 2.37 Å, where Al had 4 As at 2.47 Å. At a charge of +1, with two unpaired electrons and 65% of the atoms' spin on one Ni, it has 4 As at 2.35 Å, where Al had 4 As at 2.47 Å.", "These energies put the crystal 11 meV per atom above its competing phases of other formulas, which is within the functional's error, so it is taken as level with them, which narrows the chemical potentials' range or fixes them.", "Of that relaxation, 0.04 eV is the correction for the cell's size, mostly for the ions' polarisation beyond it. The motion and its forces are only those within the cell. By the forces that set off that motion, the phonons' mean energy is 23 meV, and so the Huang–Rhys factor is 9.1. That makes the band 0.16 eV wide at half its height in the cold, and 0.25 eV at 300 K. The two states' parabolas cross 2.1 eV up, which is the classical barrier to capture without light. Any error in HSE06's gap passes into these energies. Stiff modes rule the phonons' mean energy, so the Huang–Rhys factor is a lower bound. This isn't the light of a transition within Ni's own d or f shells, which wasn't calculated. In our tests of an earlier version of this method in GaN, emission peaks were 0.15 to 0.9 eV too low, or 4 to 26% of its gap.", "Where Ni has a partly filled d or f shell, its levels are less sure, since r²SCAN misplaces such a shell. The spin isn't settled, since with no unpaired electrons the charge of +1 lies only about 0.01 eV higher than with two.", "These numbers aren't settled, and are only for information. With the Fermi level at the valence-band top, the formation energy came out at 2.55 eV at a charge of +3.", "With the Fermi level less than 0.05 eV below the conduction-band bottom its energy is below zero, so it would form until it had pushed the Fermi level back.", "At a charge of +2, where it isn't stable, the last carriers may be the band's own, which only so small a cell holds near the defect. The level (+1/0) lies inside r²SCAN's own valence band, and would leave the gap if it moved with that edge to HSE06's. The level (+1/0) lies so near the valence-band top that the charge +1 may not be stable.", "The chemical potentials rest on energies at 0 K in r²SCAN, by our DFT code, of the elements, the host and any competing phases, each relaxed within its symmetry and searched for lower magnetic states in small cells. Those phases were picked from lists of known and predicted crystals by earlier calculations and learned potentials' estimates, so one may have been missed. Unmeasured cells that seem to be only the host with a little of the guest weren't counted."], "on HSE06": ["Our DFT code then relaxed the perfect cell and eleven of the defect's structures in HSE06, on the same lattice. The perfect cell's atoms moved by up to 0.01 Å, which gained 0.00 eV, and the defect's structures were given the same moves beforehand. The valence-band top and the gap of 2.15 eV are HSE06's by our DFT code for the crystal's own cell, whose atoms were relaxed likewise, but on a k-mesh and with its symmetry kept. That hardly changed the gap.", "At each structure's end our DFT code searched for a lower electronic state, with the net spin free. The atoms were held in that search, so it can miss a state that is lower only once they have moved. At a charge of +1 the state that counts is that search's, with opposed moments and no net spin, and lies 0.16 eV below the state with no net spin from which the search began, which is part of its gain on relaxing.", "At a charge of 0 the defect was also relaxed from the structure and spin that it has in DD-RSH-CAM, which gave no clearly lower state that it holds tightly.", "As the Fermi level rises through the gap, the defect's charge goes from 0 to −1, then −2. (0/−1) lies 0.24 eV above the valence-band top and 1.91 eV below the conduction-band bottom. (−1/−2) lies 1.76 eV above the valence-band top and 0.39 eV below the conduction-band bottom. No positive state was found to be stable in the gap (though the crossing (+1/0) lies only 0.15 eV inside the valence band).", "Counting from the valence-band top, the study from r²SCAN's energies, in the same gap, has (+1/0) at 0.02 eV; (0/−1) at 0.64 eV; (−1/−2) at 1.80 eV.", "At a charge of −1, with two unpaired electrons and 75% of the atoms' spin on one Ni, it has 4 As at 2.41 to 2.44 Å, where Al had 4 As at 2.47 Å. At a charge of 0, with three unpaired electrons and 52% of the atoms' spin on one Ni, it has 4 As at 2.40 Å, where Al had 4 As at 2.47 Å. At a charge of −2, with one unpaired electron and 89% of the atoms' spin on one Ni, it has 4 As at 2.39 Å, where Al had 4 As at 2.47 Å.", "The defect's own relaxation in HSE06 gained 0.02 eV at +3, 0.03 eV at +2, 0.18 eV at +1, 0.02 eV at 0, 0.05 eV at −1, 0.05 eV at −2 and 0.01 eV at −3.", "At a charge of −2 the defect can capture a hole from the valence-band top, which frees 1.76 eV. The atoms then move, by 2.1 amu^½ Å in mass-weighted distance, and give 0.17 eV to phonons, so the emission peaks at 1.59 eV. Of that relaxation, 0.04 eV is the correction for the cell's size, mostly for the ions' polarisation beyond it. The motion and its forces are only those within the cell. By the forces that set off that motion, the phonons' mean energy is 23 meV, and so the Huang–Rhys factor is 7.4. That makes the band 0.15 eV wide at half its height in the cold, and 0.23 eV at 300 K. The two states' parabolas cross 3.7 eV up, which is the classical barrier to capture without light. Any error in HSE06's gap passes into these energies. Stiff modes rule the phonons' mean energy, so the Huang–Rhys factor is a lower bound. This isn't the light of a transition within Ni's own d or f shells, which wasn't calculated. This hybrid's light, as it's calculated here, wasn't checked against measurement.", "Where Ni has a partly filled d or f shell, its levels are less sure, since its starting structures and spins come from semilocal functionals, and a hybrid too can misplace such a shell."], "on DD-RSH-CAM": ["Our DFT code then relaxed the perfect cell and eleven of the defect's structures in DD-RSH-CAM, on the same lattice. The perfect cell's atoms hardly moved. The valence-band top and the gap of 2.26 eV are DD-RSH-CAM's by our DFT code for the crystal's own cell, whose atoms were relaxed likewise, but on a k-mesh and with its symmetry kept. That hardly changed the gap. DD-RSH-CAM's share of exact exchange falls from 100% at short range to 11% at long range, which is the inverse of the crystal's electronic permittivity, and is half way between at 0.4 Å.", "At each structure's end our DFT code searched for a lower electronic state, with the net spin free. The atoms were held in that search, so it can miss a state that is lower only once they have moved. At a charge of +3 it found a state 1.87 eV lower, with a net moment of 0.0 μB, which isn't counted, since a carrier is in a band or a wide orbital there, which gains too much by exchange with itself in so small a cell. At a charge of +2 the state that counts is that search's, with one unpaired electron, and lies 0.04 eV below the state with one unpaired electron from which the search began, which is part of its gain on relaxing. At a charge of +1 the state that counts is that search's, with opposed moments and no net spin, and lies 2.01 eV below the state with no net spin from which the search began, which is part of its gain on relaxing. At a charge of −3 it found a state 1.28 eV lower, with a net moment of 0.0 μB, which isn't counted, since a carrier is in a band or a wide orbital there, which gains too much by exchange with itself in so small a cell.", "At a charge of 0 the defect was also relaxed from the structure and spin that it has in HSE06, which gave no clearly lower state that it holds tightly.", "As the Fermi level rises through the gap, the defect's charge goes from 0 to −1. (0/−1) lies 0.12 eV above the valence-band top and 2.14 eV below the conduction-band bottom. No positive state was found to be stable in the gap (though the crossing (+1/0) lies only 0.12 eV inside the valence band).", "Counting from the valence-band top, the study from r²SCAN's energies, in HSE06's gap of 2.2 eV, has (+1/0) at 0.02 eV; (0/−1) at 0.64 eV; (−1/−2) at 1.80 eV.", "At a charge of −1, with two unpaired electrons and 93% of the atoms' spin on one Ni, it has 4 As at 2.50 Å, where Al had 4 As at 2.47 Å. At a charge of 0, with three unpaired electrons and 65% of the atoms' spin on one Ni, it has 4 As at 2.47 to 2.55 Å, where Al had 4 As at 2.47 Å.", "The defect's own relaxation in DD-RSH-CAM gained 0.23 eV at +3, 0.66 eV at +2, 2.16 eV at +1, 0.34 eV at 0, 0.23 eV at −1, 0.14 eV at −2 and 0.01 eV at −3.", "Where Ni has a partly filled d or f shell, its levels are less sure, since its starting structures and spins come from semilocal functionals, and a hybrid too can misplace such a shell."]}, "run_times": ["HSE06 single point, with a search for lower states, in our DFT code, 2 runs (48 atoms): 190 to 715 s each on 8 vCPUs (AMD EPYC, Intel Xeon).", "HSE06 relaxation, with a search for lower states, in our DFT code, 13 runs (48 atoms): 118 to 3,321 s each on 8 vCPUs (AMD EPYC, Intel Xeon).", "HSE06 band edges of the host in our DFT code, 2 runs (8 atoms): 23 to 24 s each on 16 vCPUs (Intel Xeon).", "HSE06 relaxation of the host's own cell in our DFT code (8 atoms): 13 s on 8 vCPUs (AMD EPYC).", "DD-RSH-CAM single point, with a search for lower states, in our DFT code (48 atoms): 425 s on 8 vCPUs (Intel Xeon).", "DD-RSH-CAM relaxation, with a search for lower states, in our DFT code, 12 runs (48 atoms): 200 to 10,845 s each on 8 vCPUs (AMD EPYC, Intel Xeon).", "DD-RSH-CAM band edges of the host in our DFT code, 2 runs (8 atoms): 14 to 15 s each on 16 vCPUs (AMD EPYC).", "DD-RSH-CAM relaxation of the host's own cell in our DFT code (8 atoms): 19 s on 8 vCPUs (AMD EPYC).", "HSE06 single point of a reference in our DFT code, 2 runs (1 atoms): 7 to 94 s each on 8 vCPUs (AMD EPYC).", "r²SCAN single point, with a search for lower states, in our DFT code, 5 runs (48 atoms): 41 to 175 s each on 8 vCPUs (AMD EPYC, Intel Xeon).", "r²SCAN single point of a reference in our DFT code, 2 runs (1 atoms): 4 s each on 8 vCPUs (AMD EPYC)."]}